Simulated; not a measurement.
{"formula": "LaPdGa2", "space_group": "R-3m", "property": "orbital make-up of the electronic states", "method": {"name": "r²SCAN, with Löwdin's projections of the states", "program": "our DFT code", "known_error": "In our tests on 61 crystals, our DFT code and VASP agreed within 0.05 eV on a centre and 1 point on a share nine times in ten, but another choice of orbitals often changes a share by 10 to 60% of itself, and typically moves a centre by 0.1 eV, or by 0.3 for an early metal's d and 0.7 for a metal's p."}, "notes": ["Our DFT code projects the states on free atoms' orbitals, made orthogonal by Löwdin's method, and our own script averages over energy, so counts and shares are approximate.", "A shell's centre is the mean energy of the middle 80% of its filled states, over all its element's atoms, and its marks are the means around their 10% and 90% points. Its count includes its share of the bonds, so a formally empty shell has one too.", "Energies are from the Fermi level, and states are counted down to −12 eV, or −17 for La 5d, Ga 4s and Ga 4p. A shell may have gaps between its marks, so its centre is a mean and needn't be a level. Weight in a distant band can pull a mark far out, and the centre too.", "Densities of states are of both spins, and are converged to about 5%, except beside narrow peaks and in dips. Those at the Fermi level are averaged over about 0.1 eV, so beside a steep edge they take in its tail.", "The rest of the states lies in shells that aren't named, such as most elements' outer s, or in no orbital, as between the atoms. Most metals' empty p shells aren't projected on, so their neighbours' counts and shares take in part of that weight.", "The d shell of La is wide enough to take in part of the neighbours' states, so its weight in the filled states and at the Fermi level can be too high.", "The f shell of La is empty in the free atom, so its count is mixed in from other states, and its weight in the filled states and at the Fermi level depends much on the projection."], "caution": "The crystal's structure or ground state is in some doubt; see the notes after the results.", "values": {"filled_shells": {"La 5d": {"electrons_per_atom": 2.1, "centre_eV": -1.78, "lower_mark_eV": -6.3, "upper_mark_eV": -0.2}, "La 4f": {"electrons_per_atom": 0.1, "centre_eV": -1.31, "lower_mark_eV": -4.6, "upper_mark_eV": -0.2}, "Pd 4d": {"electrons_per_atom": 9.2, "centre_eV": -3.29, "lower_mark_eV": -4.9, "upper_mark_eV": -2.1}, "Ga 4s": {"electrons_per_atom": 1.1, "centre_eV": -6.16, "lower_mark_eV": -8.5, "upper_mark_eV": -2.0}, "Ga 4p": {"electrons_per_atom": 2.1, "centre_eV": -2.39, "lower_mark_eV": -6.6, "upper_mark_eV": -0.3}}, "states_at_the_fermi_level_per_eV_per_atom": 0.46, "mean_states_per_eV_per_atom_in_ranges_from_the_fermi_level": {"−1.5 to 0 eV": 0.63, "−0.3 to 0 eV": 0.7, "0 to 0.3 eV": 0.41, "0 to 1.5 eV": 0.44}, "shares_at_the_fermi_level_percent": {"Ga 4p": 44, "La 5d": 32, "Pd 4d": 11, "La 4f": 4, "Ga 4s": 3, "the rest": 5}, "states_at_the_fermi_level_per_eV_per_atom_of_its_element": {"La 5d": 0.6, "La 4f": 0.082, "Pd 4d": 0.21, "Ga 4s": 0.029, "Ga 4p": 0.41}}, "structure": {"cell": {"a": 4.281, "c": 16.211}, "sites": [["La", "3a", 0, 0, 0], ["Pd", "3b", 0, 0, 0.5], ["Ga", "6c", 0, 0, 0.2108]], "relaxed_in": "r²SCAN", "starting_structure": "a calculated one from the Alexandria database"}, "ground_state": {"method": "r²SCAN", "program": "our DFT code", "energy_above_hull_meV_per_atom": 59, "magnetic_order": "none"}, "notes_on_the_results": {"notes": ["Within 1.5 eV of the Fermi level the density of states, per eV and atom and averaged over about 0.1 eV, is highest (1.12) at −0.40 eV. It stays above half of that from −0.88 to −0.08 eV. Within 1.5 eV of the Fermi level it is lowest (0.32) at −1.30 eV.", "The remaining notes are on the crystal's structure and ground state.", "Another structure of this formula, one built by analogy with a form of LaNiGa₂, in space group Cmmm, lies 28 meV per atom below the crystal."]}, "run_times": {"this_property": ["Our DFT code, r²SCAN single point with density of states (4 atoms, 10×10×10 k-mesh, 18×18×18 k-mesh for the density of states): 16 s on 16 vCPUs (Intel Xeon)."]}}